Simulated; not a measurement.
{"formula": "Cs2NbBr6", "space_group": "Fm-3m", "property": "refractive index and optical absorption", "method": {"name": "r²SCAN+rVV10 by independent particles, moved to HSE06's gap, without excitons, local fields, phonons or spin–orbit coupling", "program": "dft", "known_error": "We have no test on magnets, and in our tests on 54 other crystals with direct gaps over 1.2 eV, it missed the refractive index measured below the gap by 3% on average."}, "notes": ["The onsets share the error of HSE06's gap. In our one test on a magnet of a 4d or 5d metal HSE06's gap was about 2 eV wider than the measured one, and in 44 magnetic insulators of 3d metals it missed by 0.7 eV on average.", "Coordinates of k are in the reciprocal axes of the conventional cell.", "The remaining notes are on the crystal's structure and ground state.", "Without a U, the gap in r²SCAN+rVV10 of a compound with moments on an open d shell can be several times too narrow.", "r²SCAN+rVV10 can choose the wrong magnetic order, or give one to a crystal that really has none."], "caution": "Some of these results are doubtful; see the notes after them.", "structure": {"cell": {"a": 10.69}, "sites": [["Cs", "8c", 0.25, 0.25, 0.25], ["Nb", "4a", 0, 0, 0], ["Br", "24e", 0.2417, 0, 0]], "relaxed_in": "r²SCAN+rVV10", "starting_structure": "a calculated one, made by putting other elements into a structure from the Materials Project or the Crystallography Open Database and relaxing it with the learned potential PET-OMat"}, "values": {"refractive_index_at_long_wavelengths": 2.08, "electronic_permittivity": 4.31, "refractive_index_at_589_nm": 1.8, "abbe_number": null, "onset_of_direct_absorption_at_1_per_μm_eV": 1.59, "onset_above_band_gap_eV": 0.16, "onset_of_direct_absorption_at_10_per_μm_eV": 1.59, "direct_absorption_at_589_nm_per_μm": 0, "efficiency_of_an_ideal_solar_cell_0.5_μm_thick_by_direct_absorption_percent": 9.2}, "ground_state": {"method": "r²SCAN+rVV10", "program": "dft", "energy_above_hull_meV_per_atom": 0, "magnetic_order": "ferromagnetic"}, "notes_on_the_results": {"notes": ["Every transition is moved up by 1.10 eV, which makes the least direct gap 1.59 eV, as in HSE06. The band gap in HSE06 is 1.43 eV, and without phonons nothing is absorbed between the two.", "The transition across r²SCAN+rVV10's least direct gap, at a point near k = (0.59, 0.28, 0.28), is weak: its Kane energy 2|p|²/m is 0.06 eV, as a mean over polarisations. The first transition at that point whose mean Kane energy is 1 eV or more lies 2.51 eV higher. But absorption is strong just above that gap, so the transition across the least direct gap doesn't describe the edge.", "Up to 9 eV, the mean ε₂, smoothed by 0.1 eV, has peaks of 4.8 at 1.7 eV, 3.7 at 4.1 eV and 3.5 at 6.5 eV.", "The mean index rises by 0.5376 from 656 to 486 nm, for an Abbe number of 1.5, which doesn't count, since the crystal absorbs at or near those wavelengths.", "Sunlight (AM1.5G) offers 31.6 mA/cm² above the band gap of 1.43 eV, of which a film 500 nm thick on a mirror, with no reflection at its front, absorbs 9.1 by direct transitions. With only the radiative loss of a perfect absorber with that gap, a film's efficiency would be 9.2%. That is as uncertain as the absorption near the edge.", "The shift exceeds the gap that it corrects, so the strength of the absorption near the edge is uncertain. Where that absorption is strong, the index is uncertain too, even at long wavelengths. In a magnet one shift for all transitions is crude, and those within an ion's own shell, which colour many such crystals, are missing. Its magnetic order, with its orbitals, has less symmetry than the given structure, and so adds to any difference between polarisations. Domains, or warmth, would average that part out.", "The order of its spins splits polarisations that the given structure makes alike, so the spread of the onsets is unsure, and the birefringence may owe something to that order.", "The remaining notes are on the crystal's structure and ground state.", "A distortion to a lower symmetry strains the crystal by up to 0.6% and shifts atoms by up to 0.01 Å, which is averaged out in the structure that is given."]}, "run_times": {"this_property": ["HSE06 single point with band energies (9 atoms, 3×3×3 k-mesh, bands at 5 k-points, spin-polarised): 37 s on 16 vCPUs (Intel Xeon).", "r²SCAN+rVV10 single point with independent-particle optics (9 atoms, 5×5×5 k-mesh, 95 bands, k·p interpolation between the k-points, spin-polarised): 77 s on 4 vCPUs (Intel Xeon).", "r²SCAN+rVV10 single point with independent-particle optics (9 atoms, 5×5×5 k-mesh, 1 k-point for the optics, 18 empty bands, spin-polarised): 77 s on 4 vCPUs (Intel Xeon).", "Together these used 20 vCPU-minutes."]}}